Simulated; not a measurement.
{"material": "amorphous Ti₀.₉Hf₀.₁O₁.₂₂N₀.₅₂ on GaN", "family": "amorphous insulators on GaN and silicon carbide", "design": {"channel": "GaN", "host": "Ti", "guest": "Hf", "share": 0.1, "nitrogen": 0.3}, "what": "band alignment of amorphous Ti₀.₉Hf₀.₁O₁.₂₂N₀.₅₂ on GaN(0001)", "method": "The line-up is the mean of 10 stacks in r²SCAN, and the insulator's edges are the median of 5 vibrating cells in dielectric-dependent PBE0. All were quenched with the learned potential PET-MAD. The channel's edges are HSE06's, with spin–orbit coupling. The code is our DFT code, but for the channel's lattice and spin–orbit shift and the permittivity, which are VASP's. The interfaces are abrupt, with no interlayer. A stack has a gap if r²SCAN gives it over 0.3 eV at its one k-point. The others are averaged in, and the barriers are unsound if they are the majority. The optical permittivity is from r²SCAN in VASP.", "check_against_measurements": {"summary": "Barriers for holes were compared with 18 photoemission values from three groups, mostly of simple oxides on GaN. A change of insulator within one group's values was 0.63 eV off, against 1.03 eV for predicting no change, but among the metal oxides alone it was hardly better than predicting no change. Barriers for electrons failed the same check (1.6 eV off, no better than no change), and oxynitrides, the interface's own dipole and the other properties are unchecked.", "properties": {"barrier for holes": {"bar": "missed, with an error in a change of 0.63 eV, where 0.5 was allowed and predicting no change gives 1.03", "least_change_taken_as_resolved": "0.65 eV"}}, "failed": {"barrier for electrons": "an error in a change of 1.63 eV, against a bar of 0.50 and 1.60 for predicting no change"}}, "known_limit": "Against 12 measured cases on GaN and SiC, ten of this method's conduction edges were within about 0.8 eV, as often high as low. MgO's was about 3 eV too low, and that of an oxide of Al and Ti 1.5 eV too high. So a change in the barrier for electrons between insulators was no better than predicting none.", "caveats": ["By our own rule, a cell is partly crystallised if its cations' strongest Bragg peak is over half a perfect crystal's. Glassy ones have 0.15 to 0.4 of it, and some lie between.", "The hybrid's gaps of these glasses can miss those of real films by about 2 eV either way. Silica's is 9.9 eV against a measured 8.9 (Afanas'ev and Stesmans, 2000), and MgO's barriers on GaN are 2.3 eV for holes and 0.1 for electrons, against a measured 1.2 and 2.8 (Supardan and colleagues, 2019)."], "against_photoemission": "This very pair wasn't compared. In the check's TiO₂ on GaN, the insulator's conduction edge over the channel's valence edge is 0.53 eV above one group's measured value, and the barrier for holes is 0.34 eV above one group's measured value. Nitrogen moves the valence edge, and this design may miss by another amount.", "percent_of_stacks_with_a_gap": 100.0, "channel_gap_ev": 3.154, "values": {"electron_barrier_ev": 0.082, "hole_barrier_ev": -0.019, "insulator_gap_ev": 3.217}, "standard_errors_of_sampling": {"electron_barrier_ev": 0.069, "hole_barrier_ev": 0.088, "insulator_gap_ev": 0.099}, "partly_crystallised_but_counted_with_the_rest": {"stacks": "1 of 10", "cells_of_the_glass": "0 of 5"}, "definitions": "The barrier for holes is the channel's valence edge less the insulator's, and that for electrons is the insulator's conduction edge less the channel's. By our own rule, the glass's valence edge passes over one filled level for every 20 anions, which in oxides usually puts it 0.2 to 0.7 eV under the highest, and with nitrogen can put it further. Its conduction edge passes over up to as many empty levels that are spread over fewer than ten atoms.", "run_times": ["r²SCAN and HSE06 on the channel's crystal in our DFT code (4 atoms): 11 s on 16 vCPUs (Intel Xeon).", "melt, quench and vibrations of the glass with PET-MAD, 6 runs (107 atoms): 2,542 to 2,657 s each on 4 vCPUs (AMD EPYC).", "r²SCAN relaxation of the glass in our DFT code, 5 runs (107 atoms): 123 to 407 s each on 16 vCPUs (AMD EPYC).", "levels of the glass in our DFT code, once with HSE06 and twice with dielectric-dependent PBE0, 5 runs (107 atoms): 309 to 614 s each on 16 vCPUs (AMD EPYC).", "r²SCAN relaxation of the glass in our DFT code, with no result: 246 s on 16 vCPUs (AMD EPYC).", "melt and quench of the insulator on the channel with PET-MAD, 10 runs (288 atoms): 973 to 1,714 s each on 16 vCPUs (AMD EPYC, Intel Xeon).", "r²SCAN relaxation of the stack in our DFT code, 10 runs (378 atoms): 378 to 1,213 s each on 16 vCPUs (AMD EPYC, Intel Xeon)."]}